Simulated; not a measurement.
{"formula": "BiAuS2", "space_group": "P2/c", "property": "Bader charges", "method": {"name": "r²SCAN+rVV10, with Bader's analysis of the density", "program": "our DFT code", "known_error": "In our tests on over 100 crystals, our DFT code's and VASP's mean charges of an element differed by 0.01 e in the median, and by about 0.3 e at most, in perchlorates, where our DFT code's match a calculation with all the electrons."}, "notes": ["A Bader charge is not an oxidation state: in a salt it's usually smaller, and in an alloy it also counts how the atoms share the space.", "Our own script averages the atoms' charges, and gives any maximum of the density on a bond between two like atoms of a non-metal or metalloid to those atoms.", "The values leave out spin–orbit coupling.", "The remaining notes are on the crystal's structure and ground state.", "Without spin–orbit coupling, the gap in r²SCAN+rVV10 of a compound of Pb, Bi or Po can be far wider than the real one, as it is in PbTe and Bi₂Te₃.", "With spin–orbit coupling a gap in r²SCAN+rVV10 is usually too narrow, so it needn't be nearer the real one than the gap without."], "values": {"mean_charges_e": {"Bi": 1.36, "Au": 0.15, "S": -0.75}, "mean_basin_volumes_Å3": {"Bi": 22.6, "Au": 30.1, "S": 26.9}}, "structure": {"cell": {"a": 7.018, "b": 4.33, "c": 7.037, "beta": 95.85}, "sites": [["Bi", "2e", 0, 0.3072, 0.25], ["Au", "2b", 0.5, 0.5, 0], ["S", "4g", 0.2138, 0.2547, 0.929]], "relaxed_in": "r²SCAN+rVV10", "starting_structure": "a calculated one from the Alexandria database"}, "ground_state": {"method": "r²SCAN+rVV10", "program": "our DFT code", "energy_above_hull_meV_per_atom": 59, "magnetic_order": "none"}, "notes_on_the_results": {"notes": ["The remaining notes are on the crystal's structure and ground state.", "The crystal's relaxation began in space group P1 with 8 atoms in the primitive cell, and ended within 0.03 Å of the higher symmetry of space group P2/c."]}, "run_times": {"this_property": ["Our DFT code, r²SCAN+rVV10 single point with Bader charges (8 atoms, 192 k-points): 17 s on 16 vCPUs (Intel Xeon)."]}}